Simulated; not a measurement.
{"formula": "CsScVF6", "space_group": "Imma", "property": "refractive index and optical absorption", "method": {"name": "r²SCAN+U by independent particles, moved to HSE06's gap, without excitons, local fields, phonons or spin–orbit coupling", "program": "dft", "known_error": "We have no test on magnets, and in our tests on 54 other crystals with direct gaps over 1.2 eV, it missed the refractive index measured below the gap by 3% on average."}, "notes": ["In a magnet one shift for all transitions is crude, and those within an ion's own shell, which colour many such crystals, are missing.", "The onsets share the error of HSE06's gap. In our tests on 44 magnetic insulators of 3d metals, HSE06 missed the measured gap, mostly an edge of absorption, by 0.7 eV on average, and was usually too wide.", "Coordinates of k are in the reciprocal axes of the conventional cell.", "The remaining notes are on the crystal's structure and ground state.", "In our tests on five chlorides and bromides, the gap in r²SCAN with a U was up to 1.5 eV too narrow. We have tested no fluoride, whose gap may be several eV too narrow.", "r²SCAN+U can choose the wrong magnetic order, or give one to a crystal that really has none."], "caution": "The crystal's structure or ground state is in some doubt; see the notes after the results.", "values": {"refractive_index_at_long_wavelengths": 1.5, "electronic_permittivity": 2.26, "refractive_index_at_589_nm": 1.52, "refractive_index_at_589_nm_by_polarisation": {"along a": 1.53, "along b": 1.5, "along c": 1.54}, "birefringence_at_long_wavelengths": 0.027, "birefringence_at_589_nm": 0.034, "abbe_number": 26, "onset_of_direct_absorption_at_1_per_μm_eV": 3.18, "onset_above_band_gap_eV": 0.41, "onset_of_direct_absorption_at_10_per_μm_eV": 3.55, "direct_absorption_at_589_nm_per_μm": 0, "efficiency_of_an_ideal_solar_cell_0.5_μm_thick_by_direct_absorption_percent": 2.9}, "structure": {"cell": {"a": 7.518, "b": 7.682, "c": 10.724}, "sites": [["Cs", "4e", 0, 0.25, 0.6092], ["Sc", "4a", 0, 0, 0], ["V", "4c", 0.25, 0.25, 0.25], ["F", "4e", 0, 0.25, 0.3277], ["F", "4e", 0, 0.25, 0.9364], ["F", "16j", 0.1918, 0.0521, 0.1233]], "relaxed_in": "r²SCAN+U (U = 1 eV on V)", "starting_structure": "a calculated one from the Alexandria database"}, "ground_state": {"method": "r²SCAN+U", "program": "dft", "energy_above_hull_meV_per_atom": 0, "magnetic_order": "ferromagnetic", "kind_of_order_is_decided_in_this_method": false}, "notes_on_the_results": {"notes": ["Every transition is moved up by 1.15 eV, which makes the least direct gap 2.83 eV, as in HSE06. The band gap in HSE06 is 2.77 eV, and without phonons nothing is absorbed between the two.", "The transition across r²SCAN+U's least direct gap, at the zone-boundary point k = (0, 0, 1), is forbidden or nearly so: its Kane energy 2|p|²/m is under 0.01 eV. No transition at that point up to 3.0 eV higher has a mean Kane energy of 1 eV.", "Direct absorption that is under 1 per μm, but can still matter in a thick piece, begins at the least direct gap of 2.83 eV.", "Some polarisation reaches 1 per μm at 3.16 eV, and at 3.29 eV all of them do, a spread of 0.13 eV. By axis, it is first reached at 3.29 eV along a, 3.16 eV along b and 3.22 eV along c.", "Up to 10 eV, the mean ε₂, smoothed by 0.1 eV, has peaks of 0.47 at 3.6 eV and 0.20 at 5.3 eV.", "Sunlight (AM1.5G) offers 3.4 mA/cm² above the band gap of 2.77 eV, of which a film 500 nm thick on a mirror, with no reflection at its front, absorbs 1.3 by direct transitions. With only the radiative loss of a perfect absorber with that gap, a film's efficiency would be 2.9%.", "The remaining notes are on the crystal's structure and ground state.", "The lowest calculated mixture of competing phases rests on the fitted energy of V, with which that metal's compounds are usually off by 0.1 eV for each of its atoms, and seldom by over 0.3. Alloys and other metal-rich compounds of V are left out in r²SCAN+U, and one of them might lower the mixture.", "The magnetic order is undecided, since the lowest states are too close to rank with confidence."]}, "run_times": {"this_property": ["HSE06 single point with band energies (18 atoms, 3×3×3 k-mesh, bands at 5 k-points, spin-polarised): 62 s on 16 vCPUs (Intel Xeon).", "r²SCAN+U single point with independent-particle optics (18 atoms, 128 k-points, 161 bands, k·p interpolation between the k-points, spin-polarised): 1.9 min on 16 vCPUs (Intel Xeon).", "r²SCAN+U single point with independent-particle optics (18 atoms, 128 k-points, 1 k-point for the optics, 48 empty bands, spin-polarised): 37 s on 16 vCPUs (Intel Xeon).", "Together these used 57 vCPU-minutes."]}}